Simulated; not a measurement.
{"material": "amorphous Hf₀.₅Y₀.₅O₁.₀₇N₀.₄₆ on GaN", "family": "amorphous insulators on GaN and silicon carbide", "design": {"channel": "GaN", "host": "Y", "guest": "Hf", "share": 0.5, "nitrogen": 0.3}, "what": "one periodic stack of amorphous Hf₀.₅Y₀.₅O₁.₀₇N₀.₄₆ and GaN(0001), with two interfaces", "formula": "Ga120Hf21Y21H18N141O51", "method": "Quenched from the melt with the learned potential PET-MAD, and partly relaxed in r²SCAN with the channel's inner planes held. The barriers use this stack's line-up, HSE06 edges for the channel, and dielectric-dependent PBE0 edges for the vibrating glass. The channel is two mirrored halves, whose backs are capped with hydrogen and face each other across a gap.", "check_against_measurements": {"summary": "Barriers for holes were compared with 18 photoemission values from three groups, mostly of simple oxides on GaN. A change of insulator within one group's values was 0.63 eV off, against 1.03 eV for predicting no change, but among the metal oxides alone it was hardly better than predicting no change. Barriers for electrons failed the same check (1.6 eV off, no better than no change), and oxynitrides, the interface's own dipole and the other properties are unchecked.", "properties": {"barrier for holes": {"bar": "missed, with an error in a change of 0.63 eV, where 0.5 was allowed and predicting no change gives 1.03", "least_change_taken_as_resolved": "0.65 eV"}}, "failed": {"barrier for electrons": "an error in a change of 1.63 eV, against a bar of 0.50 and 1.60 for predicting no change"}}, "known_limit": "Against 12 measured cases on GaN and SiC, ten of this method's conduction edges were within about 0.8 eV, as often high as low. MgO's was about 3 eV too low, and that of an oxide of Al and Ti 1.5 eV too high. So a change in the barrier for electrons between insulators was no better than predicting none.", "caveats": ["By our own rule, a cell is partly crystallised if its cations' strongest Bragg peak is over half a perfect crystal's. Glassy ones have 0.15 to 0.4 of it, and some lie between.", "The hybrid's gaps of these glasses can miss those of real films by about 2 eV either way. Silica's is 9.9 eV against a measured 8.9 (Afanas'ev and Stesmans, 2000), and MgO's barriers on GaN are 2.3 eV for holes and 0.1 for electrons, against a measured 1.2 and 2.8 (Supardan and colleagues, 2019)."], "against_photoemission": "This very pair wasn't compared. In the check's HfO₂ on GaN, the barrier for holes is 0.31 eV above the median of 2 series of measurements (whose values span 1.3 eV). Nitrogen moves the valence edge, and this design may miss by another amount.", "quench_ps": 13.8, "partly_crystallised": false, "strongest_bragg_peak_of_the_cations": 0.424, "barriers_ev": {"electrons": 0.973, "holes": 0.053}, "r2scan_gap_at_one_k_point_ev": 1.693, "largest_force_left_ev_angstrom": 0.069, "structure_from_learned_potential": {"lattice_angstrom": [[9.567, 5.524, 0.0], [-9.567, 5.524, 0.0], [0.0, 0.0, 46.009]], "sites_fractional": [["Ga", 0.0072, 0.4987, 0.6108], ["Ga", 0.1653, 0.8281, 0.6064], ["Ga", 0.0046, 0.012, 0.6069], ["Ga", 0.1771, 0.3404, 0.6101], ["Ga", 0.3414, 0.6683, 0.6096], ["Ga", 0.3321, 0.1657, 0.6121], ["Ga", 0.517, 0.4879, 0.6126], ["Ga", 0.6736, 0.8384, 0.6083], ["Ga", 0.4978, 0.0066, 0.6103], ["Ga", 0.6639, 0.349, 0.6096], ["Ga", 0.8385, 0.6734, 0.6152], ["Ga", 0.8275, 0.1717, 0.6088], ["N", 0.1723, 0.6617, 0.5952], ["N", 0.3295, 0.999, 0.5955], ["N", 0.1725, 0.1736, 0.5952], ["N", 0.3491, 0.5042, 0.5976], ["N", 0.5057, 0.8396, 0.5966], ["N", 0.4913, 0.3239, 0.593], ["N", 0.6721, 0.6681, 0.5982], ["N", 0.8337, 0.0069, 0.595], ["N", 0.6625, 0.1757, 0.5956], ["N", 0.8433, 0.5097, 0.598], ["N", 0.9987, 0.8376, 0.5965], ["N", 0.0045, 0.3329, 0.5967], ["Ga", 0.1673, 0.6651, 0.5529], ["Ga", 0.3336, 0.0014, 0.5534], ["Ga", 0.1691, 0.1684, 0.5532], ["Ga", 0.3363, 0.5003, 0.5543], ["Ga", 0.5005, 0.8345, 0.5536], ["Ga", 0.4983, 0.3319, 0.5523], ["Ga", 0.6672, 0.6657, 0.5544], ["Ga", 0.8332, 0.0012, 0.5527], ["Ga", 0.6652, 0.168, 0.5534], ["Ga", 0.835, 0.5018, 0.5544], ["Ga", 0.9985, 0.8329, 0.5536], ["Ga", 0.001, 0.3334, 0.5537], ["N", 0.0, 0.5, 0.5395], ["N", 0.1667, 0.8333, 0.5395], ["N", 0.0, 0.0, 0.5395], ["N", 0.1667, 0.3333, 0.5395], ["N", 0.3333, 0.6667, 0.5395], ["N", 0.3333, 0.1667, 0.5395], ["N", 0.5, 0.5, 0.5395], ["N", 0.6667, 0.8333, 0.5395], ["N", 0.5, 0.0, 0.5395], ["N", 0.6667, 0.3333, 0.5395], ["N", 0.8333, 0.6667, 0.5395], ["N", 0.8333, 0.1667, 0.5395], ["Ga", 0.0, 0.5, 0.4969], ["Ga", 0.1667, 0.8333, 0.4969], ["Ga", 0.0, 0.0, 0.4969], ["Ga", 0.1667, 0.3333, 0.4969], ["Ga", 0.3333, 0.6667, 0.4969], ["Ga", 0.3333, 0.1667, 0.4969], ["Ga", 0.5, 0.5, 0.4969], ["Ga", 0.6667, 0.8333, 0.4969], ["Ga", 0.5, 0.0, 0.4969], ["Ga", 0.6667, 0.3333, 0.4969], ["Ga", 0.8333, 0.6667, 0.4969], ["Ga", 0.8333, 0.1667, 0.4969], ["N", 0.1667, 0.6667, 0.483], ["N", 0.3333, 1.0, 0.483], ["N", 0.1667, 0.1667, 0.483], ["N", 0.3333, 0.5, 0.483], ["N", 0.5, 0.8333, 0.483], ["N", 0.5, 0.3333, 0.483], ["N", 0.6667, 0.6667, 0.483], ["N", 0.8333, 1.0, 0.483], ["N", 0.6667, 0.1667, 0.483], ["N", 0.8333, 0.5, 0.483], ["N", 0.0, 0.8333, 0.483], ["N", 1.0, 0.3333, 0.483], ["Ga", 0.1667, 0.6667, 0.4405], ["Ga", 0.3333, 1.0, 0.4405], ["Ga", 0.1667, 0.1667, 0.4405], ["Ga", 0.3333, 0.5, 0.4405], ["Ga", 0.5, 0.8333, 0.4405], ["Ga", 0.5, 0.3333, 0.4405], ["Ga", 0.6667, 0.6667, 0.4405], ["Ga", 0.8333, 1.0, 0.4405], ["Ga", 0.6667, 0.1667, 0.4405], ["Ga", 0.8333, 0.5, 0.4405], ["Ga", 0.0, 0.8333, 0.4405], ["Ga", 1.0, 0.3333, 0.4405], ["N", 0.0, 0.5, 0.4266], ["N", 0.1667, 0.8333, 0.4266], ["N", 0.0, 0.0, 0.4266], ["N", 0.1667, 0.3333, 0.4266], ["N", 0.3333, 0.6667, 0.4266], ["N", 0.3333, 0.1667, 0.4266], ["N", 0.5, 0.5, 0.4266], ["N", 0.6667, 0.8333, 0.4266], ["N", 0.5, 0.0, 0.4266], ["N", 0.6667, 0.3333, 0.4266], ["N", 0.8333, 0.6667, 0.4266], ["N", 0.8333, 0.1667, 0.4266], ["Ga", 0.0, 0.5, 0.384], ["Ga", 0.1667, 0.8333, 0.384], ["Ga", 0.0, 0.0, 0.384], ["Ga", 0.1667, 0.3333, 0.384], ["Ga", 0.3333, 0.6667, 0.384], ["Ga", 0.3333, 0.1667, 0.384], ["Ga", 0.5, 0.5, 0.384], ["Ga", 0.6667, 0.8333, 0.384], ["Ga", 0.5, 0.0, 0.384], ["Ga", 0.6667, 0.3333, 0.384], ["Ga", 0.8333, 0.6667, 0.384], ["Ga", 0.8333, 0.1667, 0.384], ["N", 0.1667, 0.6667, 0.3701], ["N", 0.3333, 1.0, 0.3701], ["N", 0.1667, 0.1667, 0.3701], ["N", 0.3333, 0.5, 0.3701], ["N", 0.5, 0.8333, 0.3701], ["N", 0.5, 0.3333, 0.3701], ["N", 0.6667, 0.6667, 0.3701], ["N", 0.8333, 1.0, 0.3701], ["N", 0.6667, 0.1667, 0.3701], ["N", 0.8333, 0.5, 0.3701], ["N", 0.0, 0.8333, 0.3701], ["N", 1.0, 0.3333, 0.3701], ["H", 0.3333, 1.0, 0.348], ["H", 0.1667, 0.1667, 0.348], ["H", 0.3333, 0.5, 0.348], ["H", 0.5, 0.8333, 0.348], ["H", 0.6667, 0.6667, 0.348], ["H", 0.6667, 0.1667, 0.348], ["H", 0.8333, 0.5, 0.348], ["H", 0.0, 0.8333, 0.348], ["H", 1.0, 0.3333, 0.348], ["Ga", 0.0053, 0.4982, 0.0001], ["Ga", 0.1604, 0.8223, 1.0], ["Ga", 0.9987, 0.0161, 0.0034], ["Ga", 0.1466, 0.3126, 0.0002], ["Ga", 0.336, 0.6625, 0.998], ["Ga", 0.3301, 0.1616, 0.0027], ["Ga", 0.4908, 0.491, 0.0037], ["Ga", 0.6624, 0.8323, 0.9994], ["Ga", 0.4973, 0.9989, 0.0003], ["Ga", 0.662, 0.3297, 0.9985], ["Ga", 0.8225, 0.6697, 0.9953], ["Ga", 0.8457, 0.1603, 0.9994], ["N", 0.1688, 0.6622, 0.0143], ["N", 0.3277, 0.993, 0.0142], ["N", 0.1698, 0.1663, 0.0169], ["N", 0.319, 0.4877, 0.013], ["N", 0.4968, 0.8315, 0.014], ["N", 0.4993, 0.3271, 0.0152], ["N", 0.6593, 0.6628, 0.014], ["N", 0.8237, 0.9913, 0.0168], ["N", 0.6727, 0.1663, 0.0111], ["N", 0.8335, 0.5034, 0.0098], ["N", 0.9944, 0.8363, 0.0108], ["N", 0.9952, 0.3325, 0.0156], ["Ga", 0.1677, 0.666, 0.0564], ["Ga", 0.3326, 0.9985, 0.0566], ["Ga", 0.1676, 0.1675, 0.0583], ["Ga", 0.3303, 0.4988, 0.0561], ["Ga", 0.4998, 0.8328, 0.0562], ["Ga", 0.5005, 0.3325, 0.0573], ["Ga", 0.6671, 0.6675, 0.0563], ["Ga", 0.8312, 0.9988, 0.0579], ["Ga", 0.6682, 0.1668, 0.0554], ["Ga", 0.8335, 0.501, 0.055], ["Ga", 0.9988, 0.8333, 0.0555], ["Ga", 0.9996, 0.3335, 0.0572], ["N", 0.0, 0.5, 0.0704], ["N", 0.1667, 0.8333, 0.0704], ["N", 0.0, 0.0, 0.0704], ["N", 0.1667, 0.3333, 0.0704], ["N", 0.3333, 0.6667, 0.0704], ["N", 0.3333, 0.1667, 0.0704], ["N", 0.5, 0.5, 0.0704], ["N", 0.6667, 0.8333, 0.0704], ["N", 0.5, 0.0, 0.0704], ["N", 0.6667, 0.3333, 0.0704], ["N", 0.8333, 0.6667, 0.0704], ["N", 0.8333, 0.1667, 0.0704], ["Ga", 0.0, 0.5, 0.1129], ["Ga", 0.1667, 0.8333, 0.1129], ["Ga", 0.0, 0.0, 0.1129], ["Ga", 0.1667, 0.3333, 0.1129], ["Ga", 0.3333, 0.6667, 0.1129], ["Ga", 0.3333, 0.1667, 0.1129], ["Ga", 0.5, 0.5, 0.1129], ["Ga", 0.6667, 0.8333, 0.1129], ["Ga", 0.5, 0.0, 0.1129], ["Ga", 0.6667, 0.3333, 0.1129], ["Ga", 0.8333, 0.6667, 0.1129], ["Ga", 0.8333, 0.1667, 0.1129], ["N", 0.1667, 0.6667, 0.1268], ["N", 0.3333, 1.0, 0.1268], ["N", 0.1667, 0.1667, 0.1268], ["N", 0.3333, 0.5, 0.1268], ["N", 0.5, 0.8333, 0.1268], ["N", 0.5, 0.3333, 0.1268], ["N", 0.6667, 0.6667, 0.1268], ["N", 0.8333, 1.0, 0.1268], ["N", 0.6667, 0.1667, 0.1268], ["N", 0.8333, 0.5, 0.1268], ["N", 0.0, 0.8333, 0.1268], ["N", 1.0, 0.3333, 0.1268], ["Ga", 0.1667, 0.6667, 0.1693], ["Ga", 0.3333, 1.0, 0.1693], ["Ga", 0.1667, 0.1667, 0.1693], ["Ga", 0.3333, 0.5, 0.1693], ["Ga", 0.5, 0.8333, 0.1693], ["Ga", 0.5, 0.3333, 0.1693], ["Ga", 0.6667, 0.6667, 0.1693], ["Ga", 0.8333, 1.0, 0.1693], ["Ga", 0.6667, 0.1667, 0.1693], ["Ga", 0.8333, 0.5, 0.1693], ["Ga", 0.0, 0.8333, 0.1693], ["Ga", 1.0, 0.3333, 0.1693], ["N", 0.0, 0.5, 0.1833], ["N", 0.1667, 0.8333, 0.1833], ["N", 0.0, 0.0, 0.1833], ["N", 0.1667, 0.3333, 0.1833], ["N", 0.3333, 0.6667, 0.1833], ["N", 0.3333, 0.1667, 0.1833], ["N", 0.5, 0.5, 0.1833], ["N", 0.6667, 0.8333, 0.1833], ["N", 0.5, 0.0, 0.1833], ["N", 0.6667, 0.3333, 0.1833], ["N", 0.8333, 0.6667, 0.1833], ["N", 0.8333, 0.1667, 0.1833], ["Ga", 0.0, 0.5, 0.2258], ["Ga", 0.1667, 0.8333, 0.2258], ["Ga", 0.0, 0.0, 0.2258], ["Ga", 0.1667, 0.3333, 0.2258], ["Ga", 0.3333, 0.6667, 0.2258], ["Ga", 0.3333, 0.1667, 0.2258], ["Ga", 0.5, 0.5, 0.2258], ["Ga", 0.6667, 0.8333, 0.2258], ["Ga", 0.5, 0.0, 0.2258], ["Ga", 0.6667, 0.3333, 0.2258], ["Ga", 0.8333, 0.6667, 0.2258], ["Ga", 0.8333, 0.1667, 0.2258], ["N", 0.1667, 0.6667, 0.2397], ["N", 0.3333, 1.0, 0.2397], ["N", 0.1667, 0.1667, 0.2397], ["N", 0.3333, 0.5, 0.2397], ["N", 0.5, 0.8333, 0.2397], ["N", 0.5, 0.3333, 0.2397], ["N", 0.6667, 0.6667, 0.2397], ["N", 0.8333, 1.0, 0.2397], ["N", 0.6667, 0.1667, 0.2397], ["N", 0.8333, 0.5, 0.2397], ["N", 0.0, 0.8333, 0.2397], ["N", 1.0, 0.3333, 0.2397], ["H", 0.3333, 1.0, 0.2619], ["H", 0.1667, 0.1667, 0.2619], ["H", 0.3333, 0.5, 0.2619], ["H", 0.5, 0.8333, 0.2619], ["H", 0.6667, 0.6667, 0.2619], ["H", 0.6667, 0.1667, 0.2619], ["H", 0.8333, 0.5, 0.2619], ["H", 0.0, 0.8333, 0.2619], ["H", 1.0, 0.3333, 0.2619], ["Hf", 0.846, 0.9541, 0.8074], ["O", 0.6994, 0.8684, 0.6503], ["O", 0.194, 0.2437, 0.9126], ["O", 0.0043, 0.0605, 0.6464], ["O", 0.8533, 0.3433, 0.9122], ["Hf", 0.8916, 0.3019, 0.6795], ["Hf", 0.6205, 0.521, 0.8631], ["O", 0.9125, 0.0528, 0.9057], ["O", 0.2667, 0.5275, 0.7894], ["O", 0.9304, 0.8459, 0.7855], ["N", 0.5181, 0.4789, 0.9062], ["O", 0.3646, 0.752, 0.8237], ["Y", 0.4029, 0.7592, 0.8717], ["O", 0.4092, 0.1561, 0.9078], ["O", 0.171, 0.9675, 0.8588], ["Y", 0.954, 0.4548, 0.8722], ["Y", 0.7574, 0.6308, 0.7788], ["O", 0.064, 0.9193, 0.9109], ["O", 0.8466, 0.4604, 0.6934], ["O", 0.1254, 0.7209, 0.7826], ["O", 0.4506, 0.5778, 0.8582], ["O", 0.4148, 0.9115, 0.7661], ["Y", 0.0042, 0.2771, 0.9256], ["Y", 0.4878, 0.6424, 0.8106], ["N", 0.0066, 0.4237, 0.8235], ["Hf", 0.1743, 0.1938, 0.6742], ["O", 0.5927, 0.6811, 0.7665], ["Y", 0.5418, 0.3031, 0.8028], ["O", 0.6708, 0.2022, 0.8146], ["N", 0.1178, 0.7565, 0.7073], ["O", 0.1422, 0.7806, 0.6452], ["Hf", 0.4648, 0.3101, 0.9366], ["Y", 0.0066, 0.8521, 0.7324], ["Hf", 0.5233, 0.8599, 0.667], ["O", 0.5321, 0.9881, 0.86], ["Hf", 0.5998, 0.6403, 0.9397], ["O", 0.5907, 0.8207, 0.9011], ["Y", 0.1732, 0.9339, 0.7992], ["N", 0.8298, 0.6211, 0.8704], ["N", 0.6559, 0.8645, 0.8248], ["Hf", 0.2684, 0.4094, 0.7552], ["N", 0.319, 0.1582, 0.6539], ["Hf", 0.5551, 0.04, 0.7331], ["N", 0.1825, 0.4965, 0.8998], ["N", 0.9466, 0.0224, 0.8454], ["Hf", 0.0301, 0.244, 0.8339], ["O", 0.0229, 0.4791, 0.9594], ["O", 0.4141, 0.0671, 0.7083], ["Hf", 0.7448, 0.3795, 0.7346], ["Hf", 0.1661, 0.6185, 0.8123], ["Hf", 0.3045, 0.4158, 0.8864], ["N", 0.482, 0.8459, 0.7103], ["Hf", 0.0943, 0.0852, 0.8797], ["O", 0.6845, 0.9789, 0.7546], ["Y", 0.8477, 0.5003, 0.9388], ["O", 0.3167, 0.1608, 0.9626], ["O", 0.8005, 0.603, 0.7337], ["N", 0.2068, 0.2705, 0.8544], ["O", 0.3699, 0.6821, 0.6507], ["N", 0.9892, 0.1536, 0.9707], ["Hf", 0.8504, 0.3129, 0.7945], ["O", 0.5509, 0.324, 0.853], ["Hf", 0.6242, 0.7932, 0.7304], ["Y", 0.6742, 0.5518, 0.6868], ["Y", 0.261, 0.9479, 0.675], ["O", 0.1205, 0.6842, 0.8513], ["Y", 0.2758, 0.9708, 0.9356], ["O", 0.1493, 0.782, 0.9608], ["Y", 0.3206, 0.524, 0.6853], ["O", 0.5663, 0.2092, 0.7569], ["O", 0.7863, 0.1927, 0.6471], ["N", 0.3315, 0.8246, 0.9112], ["Y", 0.744, 0.0008, 0.8699], ["O", 0.7587, 0.4359, 0.7811], ["N", 0.7243, 0.1924, 0.7088], ["O", 0.0179, 0.4855, 0.6524], ["O", 0.9119, 0.2339, 0.8672], ["O", 0.5414, 0.6365, 0.6981], ["N", 0.6762, 0.8498, 0.958], ["Y", 0.2577, 0.7408, 0.74], ["O", 0.0252, 0.635, 0.909], ["Y", 0.3675, 0.1997, 0.7362], ["N", 0.7912, 0.6732, 0.953], ["Y", 0.557, 0.22, 0.671], ["O", 0.5738, 0.3529, 0.7099], ["Hf", 0.506, 0.8611, 0.9386], ["O", 0.295, 0.3267, 0.7086], ["N", 0.8237, 0.8891, 0.7151], ["Y", 0.4185, 0.1009, 0.8628], ["O", 0.2502, 0.5457, 0.7278], ["O", 0.6377, 0.3392, 0.9574], ["N", 0.6149, 0.4264, 0.6445], ["O", 0.0057, 0.2266, 0.6956], ["O", 0.9007, 0.3431, 0.7518], ["Hf", 0.0014, 0.643, 0.6734], ["Hf", 0.0309, 0.7657, 0.8785], ["O", 0.4793, 0.0031, 0.9601], ["Y", 0.9022, 0.1439, 0.7392], ["N", 0.4769, 0.9979, 0.6515], ["Hf", 0.8777, 0.9002, 0.6721], ["O", 0.4795, 0.4746, 0.9637], ["O", 0.6171, 0.5409, 0.8176], ["N", 0.867, 0.7168, 0.6591], ["O", 0.0912, 0.9971, 0.6942], ["N", 0.8993, 0.1519, 0.7966], ["N", 0.3684, 0.674, 0.9569], ["O", 0.1948, 0.0026, 0.7562], ["Hf", 0.1938, 0.6391, 0.9322], ["O", 0.2091, 0.3632, 0.6505], ["Y", 0.9024, 0.9276, 0.9421], ["Y", 0.535, 0.9757, 0.8075], ["O", 0.1129, 0.229, 0.7564], ["O", 0.4113, 0.36, 0.7705], ["O", 0.3839, 0.076, 0.8144]]}, "structure_after_r2scan": {"lattice_angstrom": [[9.567, 5.524, 0.0], [-9.567, 5.524, 0.0], [0.0, 0.0, 46.009]], "sites_fractional": [["Ga", 0.0081, 0.4989, 0.6108], ["Ga", 0.1658, 0.8281, 0.6065], ["Ga", 0.005, 0.0126, 0.6069], ["Ga", 0.1772, 0.3405, 0.61], ["Ga", 0.3422, 0.6685, 0.6096], ["Ga", 0.3322, 0.1654, 0.612], ["Ga", 0.5171, 0.4881, 0.6128], ["Ga", 0.6738, 0.8386, 0.6084], ["Ga", 0.4979, 0.0062, 0.6106], ["Ga", 0.6647, 0.3494, 0.6098], ["Ga", 0.8394, 0.6744, 0.6152], ["Ga", 0.8282, 0.1717, 0.6088], ["N", 0.173, 0.6619, 0.5952], ["N", 0.3298, 0.9986, 0.5954], ["N", 0.173, 0.1741, 0.5951], ["N", 0.349, 0.5042, 0.5975], ["N", 0.5062, 0.8396, 0.5964], ["N", 0.4925, 0.3244, 0.5931], ["N", 0.6726, 0.6684, 0.5982], ["N", 0.8339, 0.007, 0.5949], ["N", 0.6631, 0.1759, 0.5957], ["N", 0.8443, 0.5103, 0.598], ["N", 0.9998, 0.8386, 0.5965], ["N", 0.0048, 0.3331, 0.5965], ["Ga", 0.1674, 0.6651, 0.5531], ["Ga", 0.3336, 0.0014, 0.5535], ["Ga", 0.1692, 0.1686, 0.5532], ["Ga", 0.3365, 0.5004, 0.5544], ["Ga", 0.5006, 0.8346, 0.5537], ["Ga", 0.4982, 0.3318, 0.5525], ["Ga", 0.6673, 0.6657, 0.5545], ["Ga", 0.8332, 0.0012, 0.5528], ["Ga", 0.6651, 0.1681, 0.5536], ["Ga", 0.8351, 0.502, 0.5545], ["Ga", 0.9986, 0.833, 0.5538], ["Ga", 0.001, 0.3334, 0.5538], ["N", 0.0, 0.5, 0.5395], ["N", 0.1667, 0.8333, 0.5395], ["N", 0.0, 0.0, 0.5395], ["N", 0.1667, 0.3333, 0.5395], ["N", 0.3333, 0.6667, 0.5395], ["N", 0.3333, 0.1667, 0.5395], ["N", 0.5, 0.5, 0.5395], ["N", 0.6667, 0.8333, 0.5395], ["N", 0.5, 0.0, 0.5395], ["N", 0.6667, 0.3333, 0.5395], ["N", 0.8333, 0.6667, 0.5395], ["N", 0.8333, 0.1667, 0.5395], ["Ga", 0.0, 0.5, 0.4969], ["Ga", 0.1667, 0.8333, 0.4969], ["Ga", 0.0, 0.0, 0.4969], ["Ga", 0.1667, 0.3333, 0.4969], ["Ga", 0.3333, 0.6667, 0.4969], ["Ga", 0.3333, 0.1667, 0.4969], ["Ga", 0.5, 0.5, 0.4969], ["Ga", 0.6667, 0.8333, 0.4969], ["Ga", 0.5, 0.0, 0.4969], ["Ga", 0.6667, 0.3333, 0.4969], ["Ga", 0.8333, 0.6667, 0.4969], ["Ga", 0.8333, 0.1667, 0.4969], ["N", 0.1667, 0.6667, 0.483], ["N", 0.3333, 1.0, 0.483], ["N", 0.1667, 0.1667, 0.483], ["N", 0.3333, 0.5, 0.483], ["N", 0.5, 0.8333, 0.483], ["N", 0.5, 0.3333, 0.483], ["N", 0.6667, 0.6667, 0.483], ["N", 0.8333, 1.0, 0.483], ["N", 0.6667, 0.1667, 0.483], ["N", 0.8333, 0.5, 0.483], ["N", 0.0, 0.8333, 0.483], ["N", 1.0, 0.3333, 0.483], ["Ga", 0.1667, 0.6667, 0.4405], ["Ga", 0.3333, 1.0, 0.4405], ["Ga", 0.1667, 0.1667, 0.4405], ["Ga", 0.3333, 0.5, 0.4405], ["Ga", 0.5, 0.8333, 0.4405], ["Ga", 0.5, 0.3333, 0.4405], ["Ga", 0.6667, 0.6667, 0.4405], ["Ga", 0.8333, 1.0, 0.4405], ["Ga", 0.6667, 0.1667, 0.4405], ["Ga", 0.8333, 0.5, 0.4405], ["Ga", 0.0, 0.8333, 0.4405], ["Ga", 1.0, 0.3333, 0.4405], ["N", 0.0, 0.5, 0.4266], ["N", 0.1667, 0.8333, 0.4266], ["N", 0.0, 0.0, 0.4266], ["N", 0.1667, 0.3333, 0.4266], ["N", 0.3333, 0.6667, 0.4266], ["N", 0.3333, 0.1667, 0.4266], ["N", 0.5, 0.5, 0.4266], ["N", 0.6667, 0.8333, 0.4266], ["N", 0.5, 0.0, 0.4266], ["N", 0.6667, 0.3333, 0.4266], ["N", 0.8333, 0.6667, 0.4266], ["N", 0.8333, 0.1667, 0.4266], ["Ga", 0.0, 0.5, 0.384], ["Ga", 0.1667, 0.8333, 0.384], ["Ga", 0.0, 0.0, 0.384], ["Ga", 0.1667, 0.3333, 0.384], ["Ga", 0.3333, 0.6667, 0.384], ["Ga", 0.3333, 0.1667, 0.384], ["Ga", 0.5, 0.5, 0.384], ["Ga", 0.6667, 0.8333, 0.384], ["Ga", 0.5, 0.0, 0.384], ["Ga", 0.6667, 0.3333, 0.384], ["Ga", 0.8333, 0.6667, 0.384], ["Ga", 0.8333, 0.1667, 0.384], ["N", 0.1667, 0.6667, 0.3701], ["N", 0.3333, 1.0, 0.3701], ["N", 0.1667, 0.1667, 0.3701], ["N", 0.3333, 0.5, 0.3701], ["N", 0.5, 0.8333, 0.3701], ["N", 0.5, 0.3333, 0.3701], ["N", 0.6667, 0.6667, 0.3701], ["N", 0.8333, 1.0, 0.3701], ["N", 0.6667, 0.1667, 0.3701], ["N", 0.8333, 0.5, 0.3701], ["N", 0.0, 0.8333, 0.3701], ["N", 1.0, 0.3333, 0.3701], ["H", 0.3333, 1.0, 0.348], ["H", 0.1667, 0.1667, 0.348], ["H", 0.3333, 0.5, 0.348], ["H", 0.5, 0.8333, 0.348], ["H", 0.6667, 0.6667, 0.348], ["H", 0.6667, 0.1667, 0.348], ["H", 0.8333, 0.5, 0.348], ["H", 0.0, 0.8333, 0.348], ["H", 1.0, 0.3333, 0.348], ["Ga", 0.005, 0.4981, 0.9998], ["Ga", 0.1606, 0.8227, 0.9996], ["Ga", 0.9991, 0.0168, 0.0034], ["Ga", 0.1469, 0.3131, 0.9998], ["Ga", 0.3355, 0.6626, 0.9978], ["Ga", 0.3299, 0.1617, 0.0024], ["Ga", 0.4906, 0.4915, 0.003], ["Ga", 0.6628, 0.8327, 0.9992], ["Ga", 0.4972, 0.9991, 0.0002], ["Ga", 0.6616, 0.3299, 0.9981], ["Ga", 0.8219, 0.6696, 0.9947], ["Ga", 0.8465, 0.1606, 0.9992], ["N", 0.1682, 0.6624, 0.0142], ["N", 0.3278, 0.9934, 0.0141], ["N", 0.1703, 0.1673, 0.0168], ["N", 0.3197, 0.4881, 0.013], ["N", 0.497, 0.832, 0.014], ["N", 0.4991, 0.3277, 0.0149], ["N", 0.6591, 0.6625, 0.0138], ["N", 0.8243, 0.9919, 0.0168], ["N", 0.6726, 0.1668, 0.011], ["N", 0.8331, 0.5032, 0.0098], ["N", 0.9944, 0.8367, 0.0107], ["N", 0.9958, 0.3328, 0.0155], ["Ga", 0.1677, 0.6659, 0.0562], ["Ga", 0.3325, 0.9985, 0.0564], ["Ga", 0.1678, 0.1677, 0.0581], ["Ga", 0.3303, 0.4986, 0.0558], ["Ga", 0.4998, 0.8329, 0.056], ["Ga", 0.5004, 0.3327, 0.0569], ["Ga", 0.6668, 0.6673, 0.056], ["Ga", 0.8311, 0.9988, 0.0578], ["Ga", 0.6684, 0.1669, 0.0551], ["Ga", 0.8334, 0.501, 0.0547], ["Ga", 0.9987, 0.8333, 0.0552], ["Ga", 0.9997, 0.3335, 0.0571], ["N", 0.0, 0.5, 0.0704], ["N", 0.1667, 0.8333, 0.0704], ["N", 0.0, 0.0, 0.0704], ["N", 0.1667, 0.3333, 0.0704], ["N", 0.3333, 0.6667, 0.0704], ["N", 0.3333, 0.1667, 0.0704], ["N", 0.5, 0.5, 0.0704], ["N", 0.6667, 0.8333, 0.0704], ["N", 0.5, 0.0, 0.0704], ["N", 0.6667, 0.3333, 0.0704], ["N", 0.8333, 0.6667, 0.0704], ["N", 0.8333, 0.1667, 0.0704], ["Ga", 0.0, 0.5, 0.1129], ["Ga", 0.1667, 0.8333, 0.1129], ["Ga", 0.0, 0.0, 0.1129], ["Ga", 0.1667, 0.3333, 0.1129], ["Ga", 0.3333, 0.6667, 0.1129], ["Ga", 0.3333, 0.1667, 0.1129], ["Ga", 0.5, 0.5, 0.1129], ["Ga", 0.6667, 0.8333, 0.1129], ["Ga", 0.5, 0.0, 0.1129], ["Ga", 0.6667, 0.3333, 0.1129], ["Ga", 0.8333, 0.6667, 0.1129], ["Ga", 0.8333, 0.1667, 0.1129], ["N", 0.1667, 0.6667, 0.1268], ["N", 0.3333, 1.0, 0.1268], ["N", 0.1667, 0.1667, 0.1268], ["N", 0.3333, 0.5, 0.1268], ["N", 0.5, 0.8333, 0.1268], ["N", 0.5, 0.3333, 0.1268], ["N", 0.6667, 0.6667, 0.1268], ["N", 0.8333, 1.0, 0.1268], ["N", 0.6667, 0.1667, 0.1268], ["N", 0.8333, 0.5, 0.1268], ["N", 0.0, 0.8333, 0.1268], ["N", 1.0, 0.3333, 0.1268], ["Ga", 0.1667, 0.6667, 0.1693], ["Ga", 0.3333, 1.0, 0.1693], ["Ga", 0.1667, 0.1667, 0.1693], ["Ga", 0.3333, 0.5, 0.1693], ["Ga", 0.5, 0.8333, 0.1693], ["Ga", 0.5, 0.3333, 0.1693], ["Ga", 0.6667, 0.6667, 0.1693], ["Ga", 0.8333, 1.0, 0.1693], ["Ga", 0.6667, 0.1667, 0.1693], ["Ga", 0.8333, 0.5, 0.1693], ["Ga", 0.0, 0.8333, 0.1693], ["Ga", 1.0, 0.3333, 0.1693], ["N", 0.0, 0.5, 0.1833], ["N", 0.1667, 0.8333, 0.1833], ["N", 0.0, 0.0, 0.1833], ["N", 0.1667, 0.3333, 0.1833], ["N", 0.3333, 0.6667, 0.1833], ["N", 0.3333, 0.1667, 0.1833], ["N", 0.5, 0.5, 0.1833], ["N", 0.6667, 0.8333, 0.1833], ["N", 0.5, 0.0, 0.1833], ["N", 0.6667, 0.3333, 0.1833], ["N", 0.8333, 0.6667, 0.1833], ["N", 0.8333, 0.1667, 0.1833], ["Ga", 0.0, 0.5, 0.2258], ["Ga", 0.1667, 0.8333, 0.2258], ["Ga", 0.0, 0.0, 0.2258], ["Ga", 0.1667, 0.3333, 0.2258], ["Ga", 0.3333, 0.6667, 0.2258], ["Ga", 0.3333, 0.1667, 0.2258], ["Ga", 0.5, 0.5, 0.2258], ["Ga", 0.6667, 0.8333, 0.2258], ["Ga", 0.5, 0.0, 0.2258], ["Ga", 0.6667, 0.3333, 0.2258], ["Ga", 0.8333, 0.6667, 0.2258], ["Ga", 0.8333, 0.1667, 0.2258], ["N", 0.1667, 0.6667, 0.2397], ["N", 0.3333, 1.0, 0.2397], ["N", 0.1667, 0.1667, 0.2397], ["N", 0.3333, 0.5, 0.2397], ["N", 0.5, 0.8333, 0.2397], ["N", 0.5, 0.3333, 0.2397], ["N", 0.6667, 0.6667, 0.2397], ["N", 0.8333, 1.0, 0.2397], ["N", 0.6667, 0.1667, 0.2397], ["N", 0.8333, 0.5, 0.2397], ["N", 0.0, 0.8333, 0.2397], ["N", 1.0, 0.3333, 0.2397], ["H", 0.3333, 1.0, 0.2619], ["H", 0.1667, 0.1667, 0.2619], ["H", 0.3333, 0.5, 0.2619], ["H", 0.5, 0.8333, 0.2619], ["H", 0.6667, 0.6667, 0.2619], ["H", 0.6667, 0.1667, 0.2619], ["H", 0.8333, 0.5, 0.2619], ["H", 0.0, 0.8333, 0.2619], ["H", 1.0, 0.3333, 0.2619], ["Hf", 0.8487, 0.9533, 0.8075], ["O", 0.7004, 0.8685, 0.6501], ["O", 0.1995, 0.2463, 0.9127], ["O", 0.0044, 0.0611, 0.646], ["O", 0.853, 0.3417, 0.9119], ["Hf", 0.8897, 0.3014, 0.6796], ["Hf", 0.6211, 0.5212, 0.8626], ["O", 0.9146, 0.0523, 0.9057], ["O", 0.2679, 0.5301, 0.7887], ["O", 0.9337, 0.8476, 0.7848], ["N", 0.5201, 0.4786, 0.9059], ["O", 0.3656, 0.7525, 0.8238], ["Y", 0.4066, 0.7577, 0.8715], ["O", 0.4112, 0.1572, 0.9077], ["O", 0.1774, 0.9689, 0.8596], ["Y", 0.9591, 0.455, 0.872], ["Y", 0.7599, 0.6309, 0.7791], ["O", 0.0642, 0.9184, 0.9111], ["O", 0.8458, 0.4607, 0.6935], ["O", 0.123, 0.7173, 0.7825], ["O", 0.4496, 0.5759, 0.8578], ["O", 0.4128, 0.9104, 0.7668], ["Y", 0.0038, 0.2749, 0.9244], ["Y", 0.4886, 0.6422, 0.8102], ["N", 0.0085, 0.4219, 0.8233], ["Hf", 0.1749, 0.1933, 0.674], ["O", 0.5961, 0.6831, 0.7666], ["Y", 0.5414, 0.3028, 0.8026], ["O", 0.6702, 0.2027, 0.8143], ["N", 0.1154, 0.7536, 0.7071], ["O", 0.1417, 0.7792, 0.6451], ["Hf", 0.4619, 0.3099, 0.9363], ["Y", 0.0072, 0.8537, 0.7326], ["Hf", 0.5248, 0.86, 0.6673], ["O", 0.5378, 0.9872, 0.8605], ["Hf", 0.6014, 0.6424, 0.9384], ["O", 0.5909, 0.812, 0.9018], ["Y", 0.1793, 0.9334, 0.7986], ["N", 0.83, 0.6266, 0.8697], ["N", 0.6589, 0.863, 0.825], ["Hf", 0.2669, 0.4084, 0.755], ["N", 0.3185, 0.1564, 0.6535], ["Hf", 0.5516, 0.0389, 0.7333], ["N", 0.1812, 0.4966, 0.8988], ["N", 0.9522, 0.0237, 0.8451], ["Hf", 0.0317, 0.2444, 0.8338], ["O", 0.0221, 0.4793, 0.9592], ["O", 0.4124, 0.0676, 0.7082], ["Hf", 0.7431, 0.3786, 0.7347], ["Hf", 0.1667, 0.6184, 0.8122], ["Hf", 0.3059, 0.4165, 0.8861], ["N", 0.4778, 0.8441, 0.7103], ["Hf", 0.0995, 0.0851, 0.8793], ["O", 0.6822, 0.9786, 0.7541], ["Y", 0.8463, 0.4993, 0.938], ["O", 0.3146, 0.1591, 0.9625], ["O", 0.7976, 0.6026, 0.7336], ["N", 0.2086, 0.271, 0.8544], ["O", 0.3737, 0.6823, 0.6503], ["N", 0.9897, 0.1533, 0.9705], ["Hf", 0.8506, 0.3123, 0.7946], ["O", 0.5557, 0.3252, 0.8529], ["Hf", 0.6232, 0.7925, 0.7304], ["Y", 0.6734, 0.5512, 0.6871], ["Y", 0.26, 0.9462, 0.6751], ["O", 0.1174, 0.6826, 0.8508], ["Y", 0.2756, 0.9708, 0.9349], ["O", 0.1487, 0.7834, 0.9605], ["Y", 0.3181, 0.5234, 0.6851], ["O", 0.5633, 0.2086, 0.7568], ["O", 0.7887, 0.1928, 0.6469], ["N", 0.3325, 0.8243, 0.9109], ["Y", 0.7473, 0.9974, 0.87], ["O", 0.7573, 0.4345, 0.7807], ["N", 0.7201, 0.1907, 0.7083], ["O", 0.018, 0.485, 0.6521], ["O", 0.9147, 0.2328, 0.8675], ["O", 0.5406, 0.6376, 0.6977], ["N", 0.677, 0.8509, 0.9579], ["Y", 0.2565, 0.7382, 0.7402], ["O", 0.0238, 0.6332, 0.9086], ["Y", 0.3677, 0.2013, 0.736], ["N", 0.7907, 0.6729, 0.9526], ["Y", 0.5553, 0.2186, 0.6714], ["O", 0.5726, 0.3525, 0.7099], ["Hf", 0.5049, 0.8594, 0.9388], ["O", 0.2944, 0.3263, 0.7081], ["N", 0.8216, 0.8895, 0.7148], ["Y", 0.4267, 0.1025, 0.8629], ["O", 0.248, 0.5436, 0.7275], ["O", 0.6359, 0.3385, 0.9572], ["N", 0.6139, 0.4252, 0.6445], ["O", 0.0041, 0.226, 0.6953], ["O", 0.8976, 0.3394, 0.7517], ["Hf", 0.9998, 0.6415, 0.6731], ["Hf", 0.0309, 0.7654, 0.8783], ["O", 0.4792, 0.0017, 0.9602], ["Y", 0.9001, 0.1421, 0.7391], ["N", 0.4763, 0.996, 0.6516], ["Hf", 0.8789, 0.9016, 0.6721], ["O", 0.4797, 0.4776, 0.9629], ["O", 0.6158, 0.539, 0.8172], ["N", 0.8659, 0.7172, 0.6589], ["O", 0.09, 0.9975, 0.694], ["N", 0.897, 0.1497, 0.7967], ["N", 0.3661, 0.6735, 0.9569], ["O", 0.1977, 0.002, 0.7559], ["Hf", 0.193, 0.6386, 0.9317], ["O", 0.2094, 0.3623, 0.6502], ["Y", 0.9037, 0.9286, 0.9419], ["Y", 0.5388, 0.976, 0.8076], ["O", 0.1124, 0.2277, 0.7562], ["O", 0.4108, 0.3614, 0.7704], ["O", 0.3861, 0.0761, 0.8149]]}, "definitions": "The barrier for holes is the channel's valence edge less the insulator's, and that for electrons is the insulator's conduction edge less the channel's. By our own rule, the glass's valence edge passes over one filled level for every 20 anions, which in oxides usually puts it 0.2 to 0.7 eV under the highest, and with nitrogen can put it further. Its conduction edge passes over up to as many empty levels that are spread over fewer than ten atoms.", "run_times": ["r²SCAN and HSE06 on the channel's crystal (4 atoms): 11 s on 16 vCPUs (Intel Xeon).", "melt, quench and vibrations of the glass with PET-MAD, 6 runs (101 atoms): 1,711 to 2,421 s each on 4 vCPUs (AMD EPYC).", "r²SCAN relaxation of the glass in the DFT code, 6 runs (101 atoms): 161 to 929 s each on 16 vCPUs (AMD EPYC, Intel Xeon).", "levels of the glass in the DFT code, once with HSE06 and twice with dielectric-dependent PBE0, 6 runs (101 atoms): 604 to 1,437 s each on 16 vCPUs (AMD EPYC, Intel Xeon).", "melt and quench of the insulator on the channel with PET-MAD, 10 runs (282 atoms): 1,095 to 2,235 s each on 16 vCPUs (AMD EPYC, Intel Xeon).", "r²SCAN relaxation of the stack in the DFT code, 10 runs (372 atoms): 443 to 841 s each on 16 vCPUs (AMD EPYC, Intel Xeon)."]}